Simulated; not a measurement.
{"formula": "Y2Ni2O7", "space_group": "Fd-3m", "property": "large polarons", "method": {"name": "r²SCAN+U (U = 2.4 eV on Ni), by Fröhlich's model and Feynman's solution of it, from the band masses, the Born charges and the vibrations at Γ", "program": "dft", "known_error": "In our tests on six simple semiconductors and halides, the electrons' coupling lay within 20% of the value that follows from measurements in five (listed by Devreese, arXiv:cond-mat/0004497) and was half of it in CuCl (whose measured phonon we took from memory), and holes, edges of d or f bands and compounds of Pb, Bi or Po weren't tested."}, "notes": ["Masses are in electron masses, at the polar phonons' energy from each band edge, and α is the Fröhlich coupling. The model leaves out short-range forces, which can trap a carrier whatever its α.", "The remaining notes are on the crystal's structure and ground state.", "In a compound of low-spin Fe, Co or Ni without moments, the gap in r²SCAN+U can be too wide as well as too narrow."], "caution": "Some of these results are doubtful; see the notes after them.", "structure": {"origin_choice": 2, "cell": {"a": 9.81}, "sites": [["Y", "16c", 0, 0, 0], ["Ni", "16d", 0.5, 0.5, 0.5], ["O", "8a", 0.125, 0.125, 0.125], ["O", "48f", 0.4217, 0.125, 0.125]], "relaxed_in": "r²SCAN+U (U = 2.4 eV on Ni)", "starting_structure": "a calculated one from the Alexandria database"}, "values": {"electron_frohlich_coupling": 0.737, "electron_polaron_binding_meV": 36, "electron_polaron_mass_m_e": 1.1, "hole_frohlich_coupling": 0.944, "hole_polaron_binding_meV": 47, "hole_polaron_mass_m_e": 1.9, "mean_longitudinal_polar_phonon_meV": 49}, "ground_state": {"method": "r²SCAN+U", "program": "dft", "energy_above_hull_meV_per_atom": 66, "magnetic_order": "none"}, "notes_on_the_results": {"notes": ["ε∞ is 10.54 and ε₀ is 19.3, and 1/ε∞ − 1/ε₀, as a mean over directions, is 0.0430. The longitudinal polar modes that screen most lie between 22 and 79 meV. One mean stands for them only roughly.", "Electrons, at Γ: the conductivity mass is 0.99, and α uses ⟨√m⟩² = 0.98, over 2 bands. Summed over the polar modes, α is 0.74, and with a mean phonon of 49 meV the length √(ħ/2mω) is 8.9 Å. The polaron is bound by 36.4 meV, and its mass is 1.1. By direction and band, the masses run from about 0.59 to 1.8 or more, so one mass stands for them only roughly.", "Holes, at X: the conductivity mass is 1.6, and α uses ⟨√m⟩² = 1.6, over 2 bands. Summed over the polar modes, α is 0.94, and with a mean phonon of 49 meV the length √(ħ/2mω) is 7.0 Å. The polaron is bound by 46.8 meV, and its mass is 1.9.", "With so narrow a calculated gap, ε∞ and a light band's mass can be far off, and the polarons' values with them."]}, "run_times": {"this_property": ["r²SCAN+U DFPT Γ-point phonons, permittivity and Born charges with their ground state (22 atoms, 5×5×5 k-mesh, 8×8×8 k-mesh for the field's response in a reduced basis): 12 min on 16 vCPUs (AMD EPYC).", "r²SCAN+U single point with band energies, 2 runs (22 atoms, 6×6×6 k-mesh): 7 s (bands at 56 k-points) and 11 s (bands at 49 k-points) on 16 vCPUs (AMD EPYC).", "Together these used 3.4 vCPU-hours."]}}